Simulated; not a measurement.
{"defect": "a vacancy of O", "passivant": "2 H", "place": "1.0 Å into the amorphous Al₂O₃ from interface 1, the upper As-terminated (001) face of In₀.₅Ga₀.₅As under Al₂O₃", "stack": "Al₂O₃ on As-terminated In₀.₅Ga₀.₅As(001)", "series": ["the passivants of one O vacancy (at O246, a vacancy of O) in a stack of Al₂O₃ on As-terminated In₀.₅Ga₀.₅As(001), by the passivant"], "model": "The clean cell has 247 atoms and is 11.8 × 11.7 Å in the plane. It repeats 20 Å of In₀.₅Ga₀.₅As and 12 Å of amorphous Al₂O₃, with no vacuum. The cell is a periodic stack of 20 Å of In₀.₅Ga₀.₅As(001), at its own r²SCAN lattice in the plane, and 12 Å of amorphous Al₂O₃, of about 3.2 g/cm³. The alloy is ordered, with In and Ga in alternate planes that are normal to the interface. The channel's two faces have 13 As–Al and 4 As–H bonds, and 4 As–As between their own atoms. The film has just enough oxygen to close every shell. The learned potentials NEP89 and PET-MAD melted the film and cooled it over about 110 ps, with restraints that kept the faces' chosen bonds, the layers and a small dipole, and kept it from crystallising. It was chosen from several such quenches for a clean gap and a weak field in the channel, in r²SCAN. r²SCAN made and undid 12 defects in it, to let it settle, and relaxed its atoms and its period. A real interface has many local structures, and this is only one model. Its faces' As was allowed to bond to the film's metal but not to O, which sets a large dipole. Seven As atoms there are threefold. In HSE06 the film's bands, and probably its defects' levels with them, lie 1.7 eV lower against the channel than on a cation-terminated (001) face, and the barrier for electrons is 1.1 eV in place of 2.8. Measured barriers are nearer the latter.", "method": "Plane-wave PAW DFT in our DFT code, with waves that fade out about a cutoff of 510 eV and end at 561, the one k-point (¼, ¼, ¼) and 0.01 eV of Gaussian smearing. The meta-GGA r²SCAN and the screened hybrid HSE06 each relaxed all the atoms, at a fixed lattice. The learned potential PET-MAD, which knows no charge, relaxed 112 starts of the bare defect and 102 with the passivant, and proposed their forms. Rough neutral single points, and then the relaxed states' orbitals, suggested which charges could be stable with the Fermi level between about -1.6 and 1.4 eV on HSE06's scale below. No charge past ±4 was tried, nor past ±2 in a cell that differs from the clean one only by an O atom or an added H. r²SCAN relaxed the likeliest forms, and any that were built by rule, with the charge +2, +1 or 0 when bare and +2, +1, 0, −1 or −2 with the passivant. In each charge that the bare defect or the passivated one held, it also relaxed any new form among the lowest two that another learned potential found from those forms and 32 or more distortions. For the bare and the passivated defect that search had two rounds, whose starts and forms are counted together, repeats included. The second had more and other distortions, and handed up to twice as many forms to r²SCAN. At the last, the search also started from lower forms that another search, or a reaction's path, had reached with the same atoms. At the last, one or more charges were also relaxed from the next charge's atoms. HSE06 relaxed the lowest of them, and further starts. Each charge's lowest state was then solved again with a free spin and a search for lower electronic states. A charge counts only if it stays at the defect, and its periodic images are removed by this study's own solution of Komsa and Pasquarello's model for layered dielectrics. The single points are only of the charges that HSE06 holds. So small a cell can't show a shallow level. A layer's band edges are calculated apart, in the same functional on a k-mesh, and lined up by the potential at its inner atoms. They are the bulk material's, and lack a thin layer's confinement, though a monolayer's are those of the lone sheet. A crystal's have r²SCAN's shift from spin–orbit coupling, which nothing else has, and a glass's lie in the tails of its bands. No energy has vibrations or temperature.", "known_errors": "Against 10 measured activation energies of H₂'s reaction with dangling bonds and of the H's loss, with zero-point terms, HSE06 was 0.35 eV off on average (16% of their size). That missed our marks, but beat predicting no change between like cases. The others' mean misses were: HISS 0.36 eV (17%), r²SCAN 0.39 eV (18%). At the Si and Ge of a channel, its barriers counted from H₂ in the gas were on average 0.33 eV too low (21%), and its energies to free an H atom 0.48 eV too high (18%). Some of the measured barriers count from H₂ dissolved in the oxide, which could move that first error by 0.1 eV (6%) either way. Those are all in Si, SiGe, SiC or SiO₂, and no other material's, passivant's or step's energy was checked. r²SCAN's anharmonic X–H stretches were on average 2.6% from 12 measured ones, some of them on free surfaces. That failed our check, as it did no better between like cases than predicting no change. Against 10 measured levels of dangling bonds at Si and SiC under SiO₂, HSE06 was 0.58 eV off on average (28% of the gap). That failed our check, as it did no better between like cases than predicting no change. On Si its +1/0 levels were on average 0.31 eV too low (28%), and its 0/−1 levels 0.13 eV too high (12%). On SiC those of a C adatom over a second-layer C, which may not be the measured centre, were 2.01 eV too high (62%). Against 46 measured levels of main-group defects in bulk crystals, placed in the middle of such stacks' channels, HSE06 gave a value for 43, and was 0.13 eV off on average (7% of the gap). That missed our marks, but beat predicting no change between like cases. Against 24 measured levels of transition metals placed likewise, HSE06 was 0.18 eV off on average (13% of the gap). That passed our check. Against 9 measured levels in insulators, which are less surely assigned, HSE06 gave a value for 7, and was 0.54 eV off on average (8% of the insulator's calculated gap), mostly too low. That missed our marks, but beat predicting no change between like cases. Against 36 measured valence offsets at insulators, HSE06 was 0.73 eV off on average (36% of their size), mostly too low. That missed our marks, but beat predicting no change between like cases. HSE06's isotropic hyperfine couplings were a median of 22% from 9 measured ones. That missed our marks, but beat predicting no change between like cases. This stack's HSE06 barrier for holes from In₀.₅Ga₀.₅As into amorphous Al₂O₃, as a mean over its interfaces, is 1.17 eV (44%) over one laboratory's measurement. This stack's HSE06 barrier for electrons from the valence edge of In₀.₅Ga₀.₅As into amorphous Al₂O₃, as a mean over its interfaces, is 1.76 eV (52%) under the median of 2 laboratories' measurements. A 4×4 k-mesh moved r²SCAN's formation energies of seven defects by up to 0.03 eV (about 1%) in a stack on Si that is 12 Å wide, and a Si vacancy's by 0.18 eV (about 5%) in one of 11 Å. The search for forms had one round unless the method says two, and it can miss a lower one, above all in a glass. After one round, a harder search put some charge over 0.1 eV lower in r²SCAN in 18 of 70 random defects, by 0.55 eV on average (19% of those formation energies) and up to 1.3. After two, a third round did so in 8 of 50 others, by 0.47 eV on average (23% of those formation energies) and up to 1.0. A state with fewer than two unpaired electrons had our DFT code's light search for lower electronic states, and its standard one lowered none of 180 such states. In 139 defects, VASP's r²SCAN levels on the same structures differed by 0.02 eV on average (0.8% of the first layer's HSE06 gap). In 73 cases drawn at random, a wider search from another seed found a passivated form over 0.1 eV lower in r²SCAN for 21, by up to 3.44 eV (74% of its binding energy). In 69 cases, VASP's r²SCAN binding energy on the same structures differed by 0.03 eV on average (0.5%).", "notes": ["The lone interstitial: In HSE06's charge −1 it brings the new bonds O137–Al138, Al157–H248 and Al171–H248.", "Bare: In HSE06 these atoms have left their sites in the clean stack, by up to 2.2 Å: in charge 0, As103. The energies and levels of such a charge include that rearrangement.", "Bare: No vacancy was annealed. An ionic glass can close up around an ionised one, so charge +2 may reach lower forms, which would raise its levels. In two bulk cells of amorphous IGZO, anneals gained 0.5 to 0.9 eV, though much of that may have been the glass's own ageing.", "Bare: Other charges were tried only in r²SCAN, which gave none that HSE06 took up. This cell can't show a shallow level.", "Bare: The defect may have further levels in its own layer's wider gap, since a charge whose orbital lies in the bands of In₀.₅Ga₀.₅As can't be kept on it here.", "With the passivant: In charge −2 the atoms ended in different forms in HSE06 and r²SCAN, so part of their difference is one of structure.", "With the passivant: The defect may have further levels in its own layer's wider gap, since a charge whose orbital lies in the bands of In₀.₅Ga₀.₅As can't be kept on it here.", "With the passivant: A level within about 1 eV of an edge of amorphous Al₂O₃ may be that of a carrier which the glass traps by itself, beside the defect.", "With the passivant: At a level outside the gap of In₀.₅Ga₀.₅As, one of the two charges would in time give its carrier to those bands. It stays at the defect here, since this thin cell's gap is wider or its own atoms hold it.", "The interstitial H that some binding energies count from isn't at the named place in every charge. In HSE06 its charge −1 lies 3.1 Å into the amorphous Al₂O₃."], "conventions": "Edges, levels and orbitals count from each functional's own valence edge of In₀.₅Ga₀.₅As, where that layer comes nearest to the bare defect, though a lone interstitial inside that layer counts from the edge at its own place. A built-in field makes that edge vary with depth, which moves any energy that changes the charge. A binding energy is what it takes to remove the passivant, and a reaction energy is negative where passivation gives energy off. An energy at an edge or at mid-gap has the Fermi level there in In₀.₅Ga₀.₅As, and each defect in its lowest held charge. Atoms keep their numbers in the clean stack, added ones follow those, and z runs across the layers. Each near atom is at its periodic image nearest the defect, so a bond may cross the cell's edge. An IAO charge is an atom's charge in our DFT code's intrinsic atomic orbitals.", "band_edges_eV": {"HSE06": {"In₀.₅Ga₀.₅As": {"valence": 0.0, "conduction": 0.52}, "amorphous Al₂O₃": {"valence": -4.03, "conduction": 1.41}}, "HISS": {"In₀.₅Ga₀.₅As": {"valence": 0.0, "conduction": 0.84}, "amorphous Al₂O₃": {"valence": -4.64, "conduction": 1.87}}, "TASK": {"In₀.₅Ga₀.₅As": {"valence": 0.0, "conduction": 0.83}, "amorphous Al₂O₃": {"valence": -3.74, "conduction": 2.38}}, "r²SCAN": {"In₀.₅Ga₀.₅As": {"valence": 0.0, "conduction": 0.19}, "amorphous Al₂O₃": {"valence": -3.37, "conduction": 1.0}}, "G₀W₀ from HSE06, in the bulk crystal, on HSE06's scale, with no like correction to the defect's levels": {"known_error": "G₀W₀'s edges aren't shown to be better than the hybrids'. It has no vertex terms or vibrations, its gap of Si is 1.41 eV, or 26% over the 1.12 measured at room temperature, and a start from r²SCAN made seven crystals' gaps 6 to 15% narrower.", "In₀.₅Ga₀.₅As": {"valence": -0.53, "conduction": 0.14}}}, "binding_energy_eV": {"against 2 free H atoms": {"with both in charge 0": {"HSE06": 4.39, "HISS": 4.49, "r²SCAN": 4.55}, "at the valence edge": {"HSE06": 4.39, "HISS": 4.49, "r²SCAN": 4.55}, "at mid-gap": {"HSE06": 4.39, "HISS": 4.49, "r²SCAN": 4.55}, "at the conduction edge": {"HSE06": 4.39, "HISS": 4.49, "r²SCAN": 4.55}}, "against 2 separate atoms of interstitial H, as found at one place 5.0 Å into the amorphous Al₂O₃": {"at the valence edge, where HSE06 gives that the charge −1": {"HSE06": 0.93, "r²SCAN": 0.45}, "at mid-gap, where HSE06 gives that the charge −1": {"HSE06": 0.41, "r²SCAN": 0.26}, "at the conduction edge, where HSE06 gives that the charge −1": {"HSE06": -0.11, "r²SCAN": 0.07}}}, "reaction_energy_at_mid-gap_eV": {"exchanging atoms with H₂ molecules": {"HSE06": 0.14, "HISS": 0.04, "r²SCAN": 0.12}}, "effect on the gap of In₀.₅Ga₀.₅As": {"bare, it is neutral across the gap; with the passivant, it is neutral across the gap": ["HSE06", "HISS", "r²SCAN"], "bare, it is neutral across the gap; with the passivant, it has a deep level in the gap": ["TASK"]}, "lowest_held_charges_as_the_Fermi_level_rises_through_that_gap": {"bare": {"HSE06": ["0"], "HISS": ["0"], "TASK": ["0"], "r²SCAN": ["0"]}, "passivated": {"HSE06": ["0"], "HISS": ["0"], "TASK": ["0", "−2"], "r²SCAN": ["0"]}}, "charge_transition_levels_eV": {"bare": "No deep level was found.", "passivated": {"+2/+1, which are never the lowest together in HSE06": {"HSE06": 0.64, "HISS": 0.77, "TASK": 0.71, "r²SCAN": 0.41}, "+2/0": {"HSE06": -0.35, "HISS": -0.22, "TASK": -0.56, "r²SCAN": -0.53}, "+1/0, which are never the lowest together in HSE06": {"HSE06": -1.33, "HISS": -1.21, "TASK": -1.83, "r²SCAN": -1.46}, "0/−1, which are never the lowest together in HSE06": {"HSE06": 1.31, "HISS": 1.47, "TASK": 1.15, "r²SCAN": 0.99}, "0/−2": {"HSE06": 0.78, "HISS": 0.96, "TASK": 0.66, "r²SCAN": 0.53}, "−1/−2, which are never the lowest together in HSE06": {"HSE06": 0.24, "HISS": 0.44, "TASK": 0.18, "r²SCAN": 0.07}}}, "agreement_of_the_functionals": {"spread_of_the_binding_energy_at_mid-gap": "0.16 eV, or 4% of HSE06's binding energy", "all_give_the_reaction_with_the_elements_one_sign": true}, "bare_at_mid-gap_in_HSE06": [{"charge": "0", "net_spin_moment_mu_B": 0, "atoms": [{"atom": "Al180", "bonds_angstrom": {"O151": 1.786, "O128": 1.789, "O154": 1.843, "As103": 2.432}, "bond_angles_degrees": [93.4, 107.8, 108.1, 111.7, 114.8, 118.3], "iao_charge": 1.15, "iao_charge_in_the_clean_stack": 1.36}, {"atom": "Al114", "bonds_angstrom": {"O191": 1.704, "O132": 1.846, "As103": 2.434, "As102": 2.517}, "bond_angles_degrees": [103.4, 104.7, 106.4, 107.5, 110.7, 123.2], "iao_charge": 0.93, "iao_charge_in_the_clean_stack": 1.11}, {"atom": "Al171", "bonds_angstrom": {"O145": 1.783, "O151": 1.87, "As103": 2.394, "As100": 2.421}, "bond_angles_degrees": [92.5, 95.8, 100.4, 110.5, 125.2, 128.8], "iao_charge": 0.8, "iao_charge_in_the_clean_stack": 1.11}, {"atom": "Ga96", "bonds_angstrom": {"As88": 2.402, "As104": 2.41, "As87": 2.452}, "bond_angles_degrees": [112.2, 118.9, 127.6], "iao_charge": 0.18, "iao_charge_in_the_clean_stack": 0.07}, {"atom": "As103", "bonds_angstrom": {"Al171": 2.394, "Al180": 2.432, "Al114": 2.434, "In95": 2.625}, "bond_angles_degrees": [71.5, 101.7, 109.3, 109.4, 113.0, 133.4], "iao_charge": -0.45, "iao_charge_in_the_clean_stack": -0.18}, {"atom": "As100", "bonds_angstrom": {"Al171": 2.421, "Ga92": 2.447, "In93": 2.621}, "bond_angles_degrees": [97.1, 106.0, 121.1], "iao_charge": -0.34, "iao_charge_in_the_clean_stack": -0.14}, {"atom": "O191", "bonds_angstrom": {"Al210": 1.692, "Al114": 1.704}, "bond_angles_degrees": [137.4], "iao_charge": -0.95, "iao_charge_in_the_clean_stack": -0.89}], "distances_across_the_defect_angstrom": {"Al180–Al171": 2.82, "Al180–Al114": 3.77, "Al114–Al171": 4.03}, "new_bonds_angstrom": {"As100–Al171": 2.42, "As103–Al114": 2.43, "As103–Al180": 2.43, "Al119–O228": 2.27, "O137–Al138": 2.16}, "broken_bonds_angstrom": {"Ga96–As103": 4.53, "As100–As103": 4.34, "Al171–O191": 3.95}, "largest_move_of_a_host_atom_angstrom": {"within 5 Å": 2.17, "beyond": 0.57}, "included_correction_for_periodic_images_eV": -0.02}], "passivated_in_HSE06": [{"charge": "+2", "net_spin_moment_mu_B": 0, "atoms": [{"atom": "H248", "bonds_angstrom": {"Al180": 1.733, "Al114": 1.886}, "bond_angles_degrees": [135.8], "iao_charge": -0.24}, {"atom": "H249", "bonds_angstrom": {"As98": 1.515}, "iao_charge": 0.0}, {"atom": "Al180", "bonds_angstrom": {"H248": 1.733, "O128": 1.76, "O151": 1.774, "O154": 1.783}, "bond_angles_degrees": [96.2, 98.5, 103.0, 112.4, 117.8, 125.0], "iao_charge": 1.27, "iao_charge_in_the_clean_stack": 1.36}, {"atom": "Al114", "bonds_angstrom": {"O132": 1.775, "O191": 1.815, "H248": 1.886, "As102": 2.46}, "bond_angles_degrees": [93.0, 93.3, 98.7, 114.1, 116.5, 132.7], "iao_charge": 0.99, "iao_charge_in_the_clean_stack": 1.11}, {"atom": "Al171", "bonds_angstrom": {"O145": 1.733, "O151": 1.851, "O191": 1.869, "As103": 2.39}, "bond_angles_degrees": [101.8, 104.2, 104.2, 112.5, 113.8, 118.0], "iao_charge": 1.05, "iao_charge_in_the_clean_stack": 1.11}, {"atom": "Al184", "bonds_angstrom": {"O215": 1.719, "O187": 1.741, "O172": 1.78, "O221": 1.803}, "bond_angles_degrees": [89.5, 92.3, 97.0, 113.6, 126.3, 131.4], "iao_charge": 1.38, "iao_charge_in_the_clean_stack": 1.35}, {"atom": "O214", "bonds_angstrom": {"Al179": 1.78, "Al135": 1.799, "Al113": 1.912}, "bond_angles_degrees": [107.3, 116.6, 124.3], "iao_charge": -0.89, "iao_charge_in_the_clean_stack": -0.86}], "distances_across_the_defect_angstrom": {"Al180–Al171": 2.91, "Al114–Al171": 2.94, "Al180–Al114": 3.35}, "new_bonds_angstrom": {"As98–H249": 1.51, "Al114–H248": 1.89, "Al180–H248": 1.73}, "broken_bonds_angstrom": {"Al184–O214": 2.75}, "largest_move_of_a_host_atom_angstrom": {"within 5 Å": 0.56, "beyond": 0.31}, "included_correction_for_periodic_images_eV": 0.23}, {"charge": "+1", "net_spin_moment_mu_B": 1, "atoms": [{"atom": "H248", "bonds_angstrom": {"Al180": 1.606}, "iao_charge": -0.23}, {"atom": "H249", "bonds_angstrom": {"As98": 1.514}, "iao_charge": 0.0}, {"atom": "Al180", "bonds_angstrom": {"H248": 1.606, "O128": 1.77, "O151": 1.786, "O154": 1.809}, "bond_angles_degrees": [98.1, 102.5, 105.7, 111.9, 116.2, 119.7], "iao_charge": 1.16, "iao_charge_in_the_clean_stack": 1.36}, {"atom": "Al114", "bonds_angstrom": {"O191": 1.809, "O132": 1.812, "As102": 2.499}, "bond_angles_degrees": [97.2, 113.9, 142.5], "iao_charge": 0.8, "iao_charge_in_the_clean_stack": 1.11}, {"atom": "Al171", "bonds_angstrom": {"O145": 1.76, "O191": 1.81, "O151": 1.844, "As103": 2.402}, "bond_angles_degrees": [99.1, 101.0, 102.7, 113.8, 114.2, 121.4], "iao_charge": 1.05, "iao_charge_in_the_clean_stack": 1.11}, {"atom": "Al184", "bonds_angstrom": {"O215": 1.715, "O187": 1.745, "O172": 1.78, "O221": 1.808}, "bond_angles_degrees": [89.3, 92.0, 97.1, 111.6, 127.4, 131.0], "iao_charge": 1.38, "iao_charge_in_the_clean_stack": 1.35}, {"atom": "O214", "bonds_angstrom": {"Al179": 1.783, "Al135": 1.802, "Al113": 1.911}, "bond_angles_degrees": [107.5, 116.1, 124.5], "iao_charge": -0.89, "iao_charge_in_the_clean_stack": -0.86}], "distances_across_the_defect_angstrom": {"Al180–Al171": 2.81, "Al114–Al171": 3.22, "Al180–Al114": 3.94}, "new_bonds_angstrom": {"As98–H249": 1.51, "Al180–H248": 1.61}, "broken_bonds_angstrom": {"Al184–O214": 2.73}, "largest_move_of_a_host_atom_angstrom": {"within 5 Å": 0.71, "beyond": 0.29}, "hirshfeld_spins": {"Al114": 0.33, "Al210": 0.14, "O191": 0.07, "As102": 0.07}, "hyperfine_couplings_MHz": [{"atom": "Al114", "isotope": "Al-27", "isotropic": 601.8, "principal_values": [573.8, 576.3, 655.2]}, {"atom": "As102", "isotope": "As-75", "isotropic": 313.6, "principal_values": [291.1, 306.3, 343.6]}, {"atom": "Ga94", "isotope": "Ga-69", "isotropic": 303.9, "principal_values": [285.3, 286.4, 339.9]}, {"atom": "Al210", "isotope": "Al-27", "isotropic": 157.6, "principal_values": [148.5, 149.1, 175.3]}], "localised_orbitals": [{"eV": -0.36, "spin": "up", "filling": 1.0, "share_on_the_near_atoms": 0.4, "largest_shares": {"Al114": 0.27, "Al210": 0.1, "As102": 0.08, "O191": 0.06}}], "included_correction_for_periodic_images_eV": 0.05}, {"charge": "0", "net_spin_moment_mu_B": 0, "atoms": [{"atom": "H248", "bonds_angstrom": {"As104": 1.496}, "iao_charge": 0.04}, {"atom": "H249", "bonds_angstrom": {"Al180": 1.565}, "iao_charge": -0.23}, {"atom": "Al180", "bonds_angstrom": {"H249": 1.565, "O128": 1.781, "O151": 1.786, "O154": 1.84}, "bond_angles_degrees": [103.4, 107.8, 108.4, 109.5, 111.3, 116.3], "iao_charge": 1.11, "iao_charge_in_the_clean_stack": 1.36}, {"atom": "Al114", "bonds_angstrom": {"O191": 1.712, "O132": 1.883, "As103": 2.51, "As102": 2.534}, "bond_angles_degrees": [94.5, 96.7, 102.7, 108.0, 124.8, 132.8], "iao_charge": 0.94, "iao_charge_in_the_clean_stack": 1.11}, {"atom": "Al171", "bonds_angstrom": {"O145": 1.788, "O151": 1.885, "As103": 2.418, "As100": 2.432}, "bond_angles_degrees": [96.9, 99.3, 108.9, 111.0, 114.2, 122.7], "iao_charge": 0.79, "iao_charge_in_the_clean_stack": 1.11}, {"atom": "As100", "bonds_angstrom": {"Al171": 2.432, "Ga92": 2.445, "In93": 2.639}, "bond_angles_degrees": [94.4, 101.3, 118.9], "iao_charge": -0.34, "iao_charge_in_the_clean_stack": -0.14}, {"atom": "As103", "bonds_angstrom": {"Al171": 2.418, "Ga96": 2.479, "Al114": 2.51, "In95": 2.643}, "bond_angles_degrees": [101.1, 105.3, 108.2, 110.7, 110.7, 120.2], "iao_charge": -0.25, "iao_charge_in_the_clean_stack": -0.18}, {"atom": "O191", "bonds_angstrom": {"Al210": 1.692, "Al114": 1.712}, "bond_angles_degrees": [138.9], "iao_charge": -0.96, "iao_charge_in_the_clean_stack": -0.89}], "distances_across_the_defect_angstrom": {"Al180–Al171": 3.06, "Al180–Al114": 3.77, "Al114–Al171": 3.92}, "new_bonds_angstrom": {"As100–Al171": 2.43, "As103–Al114": 2.51, "As104–H248": 1.5, "Al180–H249": 1.56}, "broken_bonds_angstrom": {"As100–As103": 4.26, "Al171–O191": 3.94}, "largest_move_of_a_host_atom_angstrom": {"within 5 Å": 1.4, "beyond": 0.39}, "included_correction_for_periodic_images_eV": -0.01, "near_atoms_angstrom": {"Al114": [0.99, -0.94, 0.23], "As103": [-0.53, 0.1, -1.48], "O191": [1.68, 0.55, 0.73], "H249": [-1.66, -1.51, 0.18], "Al171": [-2.02, 1.53, -0.22], "O132": [0.66, -1.81, 1.86], "O151": [-2.69, 0.74, 1.36], "Al180": [-2.61, -1.05, 1.33], "O145": [-1.14, 2.91, 0.5], "Al210": [2.06, 1.36, 2.16], "Al157": [-0.04, -0.92, 3.3], "Ga96": [0.78, 1.44, -3.11], "As102": [2.1, -2.59, -1.34], "O154": [-1.75, -1.61, 2.85], "H248": [2.71, 2.52, -0.52], "In95": [-2.25, -1.39, -2.82], "Al225": [0.36, 3.75, 1.01], "As104": [2.85, 2.47, -2.0], "O148": [-1.82, -4.04, 1.21], "O128": [-4.27, -1.66, 1.08], "O247": [1.68, 4.56, 0.25], "O217": [3.67, 2.12, 2.43], "As100": [-3.79, 2.83, -1.26], "H105": [4.84, 0.76, -0.49], "As99": [4.69, 0.85, -1.99], "In93": [-2.4, 4.41, -2.85], "Ga92": [-5.08, 1.82, -3.08]}}, {"charge": "−1", "net_spin_moment_mu_B": 1, "atoms": [{"atom": "H248", "bonds_angstrom": {"As104": 1.51}, "iao_charge": 0.02}, {"atom": "H249", "bonds_angstrom": {"Al180": 1.564}, "iao_charge": -0.23}, {"atom": "Al180", "bonds_angstrom": {"H249": 1.564, "O128": 1.776, "O151": 1.782, "O154": 1.858}, "bond_angles_degrees": [101.3, 106.7, 107.7, 110.6, 111.3, 119.0], "iao_charge": 1.11, "iao_charge_in_the_clean_stack": 1.36}, {"atom": "Al114", "bonds_angstrom": {"O191": 1.713, "O132": 1.891, "As103": 2.515, "As102": 2.519}, "bond_angles_degrees": [94.8, 97.7, 101.9, 107.9, 125.9, 131.5], "iao_charge": 0.93, "iao_charge_in_the_clean_stack": 1.11}, {"atom": "Al171", "bonds_angstrom": {"O145": 1.782, "O151": 1.886, "As100": 2.414, "As103": 2.415}, "bond_angles_degrees": [96.6, 98.4, 109.8, 111.8, 114.3, 122.0], "iao_charge": 0.79, "iao_charge_in_the_clean_stack": 1.11}, {"atom": "As104", "bonds_angstrom": {"H248": 1.51, "Ga96": 2.469, "In89": 2.651}, "bond_angles_degrees": [107.8, 109.7, 128.2], "iao_charge": 0.1, "iao_charge_in_the_clean_stack": -0.13}, {"atom": "As99", "bonds_angstrom": {"H105": 1.536, "Ga92": 2.465, "In91": 2.633}, "bond_angles_degrees": [86.5, 87.0, 106.1], "iao_charge": -0.14, "iao_charge_in_the_clean_stack": 0.06}, {"atom": "As100", "bonds_angstrom": {"Al171": 2.414, "Ga92": 2.468, "In93": 2.616}, "bond_angles_degrees": [99.5, 103.1, 114.3], "iao_charge": -0.35, "iao_charge_in_the_clean_stack": -0.14}], "distances_across_the_defect_angstrom": {"Al180–Al171": 3.04, "Al180–Al114": 3.81, "Al114–Al171": 3.93}, "new_bonds_angstrom": {"As100–Al171": 2.41, "As103–Al114": 2.52, "As104–H248": 1.51, "O137–Al138": 2.15, "Al180–H249": 1.56}, "broken_bonds_angstrom": {"As99–As104": 4.11, "As100–As103": 4.22, "Al171–O191": 3.9}, "largest_move_of_a_host_atom_angstrom": {"within 5 Å": 2.58, "beyond": 0.37}, "hirshfeld_spins": {"As104": 0.65}, "hyperfine_couplings_MHz": [{"atom": "As104", "isotope": "As-75", "isotropic": 212.0, "principal_values": [-29.2, -22.6, 687.7]}, {"atom": "As88", "isotope": "As-75", "isotropic": 74.9, "principal_values": [55.5, 57.8, 111.2]}, {"atom": "O247", "isotope": "O-17", "isotropic": -61.4, "principal_values": [-76.9, -53.8, -53.6]}, {"atom": "As83", "isotope": "As-75", "isotropic": 39.6, "principal_values": [23.0, 24.2, 71.5]}], "localised_orbitals": [{"eV": 0.95, "spin": "down", "filling": 0.0, "share_on_the_near_atoms": 0.67, "largest_shares": {"As104": 0.47, "H248": 0.08}}], "included_correction_for_periodic_images_eV": 0.06}, {"charge": "−2", "net_spin_moment_mu_B": 0, "atoms": [{"atom": "H248", "bonds_angstrom": {"As104": 1.526}, "iao_charge": -0.03}, {"atom": "H249", "bonds_angstrom": {"Al180": 1.562}, "iao_charge": -0.23}, {"atom": "Al180", "bonds_angstrom": {"H249": 1.562, "O128": 1.776, "O151": 1.781, "O154": 1.865}, "bond_angles_degrees": [101.0, 106.0, 107.7, 111.3, 111.4, 119.2], "iao_charge": 1.1, "iao_charge_in_the_clean_stack": 1.36}, {"atom": "Al114", "bonds_angstrom": {"O191": 1.704, "O132": 1.902, "As103": 2.503, "As102": 2.523}, "bond_angles_degrees": [95.4, 98.3, 98.9, 107.7, 125.7, 134.2], "iao_charge": 0.92, "iao_charge_in_the_clean_stack": 1.11}, {"atom": "Al171", "bonds_angstrom": {"O145": 1.782, "O151": 1.9, "As103": 2.412, "As100": 2.418}, "bond_angles_degrees": [95.9, 97.7, 109.0, 111.9, 115.8, 121.9], "iao_charge": 0.78, "iao_charge_in_the_clean_stack": 1.11}, {"atom": "As99", "bonds_angstrom": {"H105": 1.541, "Ga92": 2.472, "In91": 2.643}, "bond_angles_degrees": [88.0, 88.7, 105.8], "iao_charge": -0.12, "iao_charge_in_the_clean_stack": 0.06}, {"atom": "As104", "bonds_angstrom": {"H248": 1.526, "Ga96": 2.452, "In89": 2.613}, "bond_angles_degrees": [86.2, 90.2, 107.5], "iao_charge": -0.12, "iao_charge_in_the_clean_stack": -0.13}, {"atom": "As100", "bonds_angstrom": {"Al171": 2.418, "Ga92": 2.471, "In93": 2.617}, "bond_angles_degrees": [99.3, 102.4, 113.7], "iao_charge": -0.35, "iao_charge_in_the_clean_stack": -0.14}], "distances_across_the_defect_angstrom": {"Al180–Al171": 3.05, "Al180–Al114": 3.78, "Al114–Al171": 3.89}, "new_bonds_angstrom": {"As100–Al171": 2.42, "As103–Al114": 2.5, "As104–H248": 1.53, "O137–Al138": 2.12, "Al180–H249": 1.56}, "broken_bonds_angstrom": {"As99–As104": 3.89, "As100–As103": 4.22, "Al171–O191": 3.89}, "largest_move_of_a_host_atom_angstrom": {"within 5 Å": 2.7, "beyond": 0.37}, "included_correction_for_periodic_images_eV": 0.23}], "hydrogen's_vibrations_in_r²SCAN": {"charge": "0", "stretches_with_only_that_bond's_atoms_moving_per_cm": [{"bond": "As104–H248", "length_angstrom": 1.496, "with_H": {"harmonic": 2285, "anharmonic_fundamental": 2213}, "with_D": {"harmonic": 1627, "anharmonic_fundamental": 1590}}, {"bond": "Al180–H249", "length_angstrom": 1.563, "with_H": {"harmonic": 1987, "anharmonic_fundamental": 1926}, "with_D": {"harmonic": 1430, "anharmonic_fundamental": 1399}}], "harmonic_modes_of_its_H_with_all_other_atoms_held_per_cm": [467, 639, 642, 752, 1959, 2271], "their_zero_point_energy_eV": {"H": 0.417, "D": 0.295}}, "higher_forms_with_the_passivant": {"charge +2": {"HSE06": [{"eV_higher": 0.91, "net_spin_moment_mu_B": 0, "new_bonds_angstrom": {"As100–Al171": 2.41, "As103–Al114": 2.39, "As103–Al180": 2.46, "Al119–O228": 2.22, "O132–H249": 0.98, "O191–H248": 1.01}, "broken_bonds_angstrom": {"Ga96–As103": 4.51, "As100–As103": 4.33, "Al171–O191": 4.08}}], "r²SCAN": [{"eV_higher": 1.09, "net_spin_moment_mu_B": 0, "new_bonds_angstrom": {"As100–Al171": 2.4, "As103–Al114": 2.39, "As103–Al180": 2.46, "Al119–O228": 2.2, "O132–H249": 0.98, "O191–H248": 1.03}, "broken_bonds_angstrom": {"Ga96–As103": 4.49, "As100–As103": 4.33, "Al171–O191": 4.09}}, {"eV_higher": 1.54, "net_spin_moment_mu_B": 0, "new_bonds_angstrom": {"As98–Al179": 2.78, "As100–Al171": 2.37, "As103–Al114": 2.48, "As103–Al180": 2.44, "Al119–O228": 1.99, "O148–H249": 0.98, "O151–H248": 0.97, "Al236–O247": 2.06}, "broken_bonds_angstrom": {"Ga96–As103": 4.61, "As100–As103": 4.43, "Al109–O172": 2.47, "O151–Al171": 3.01, "Al171–O191": 3.86}}, {"eV_higher": 2.11, "net_spin_moment_mu_B": 0, "new_bonds_angstrom": {"As100–Al171": 2.36, "As103–Al114": 2.46, "As103–Al180": 2.39, "Al119–O228": 2.0, "O151–H249": 0.97, "O154–H248": 0.97}, "broken_bonds_angstrom": {"Ga96–As103": 4.44, "As100–As103": 4.38, "O151–Al171": 3.03, "O154–Al157": 2.63, "Al171–O191": 3.91}}]}, "charge 0": {"HSE06": [{"eV_higher": 0.11, "net_spin_moment_mu_B": 0, "new_bonds_angstrom": {"As100–Al171": 2.42, "As103–Al114": 2.48, "Al180–H249": 1.57, "O191–H248": 1.0}, "broken_bonds_angstrom": {"As100–As103": 4.25, "Al171–O191": 4.04}}, {"eV_higher": 1.07, "net_spin_moment_mu_B": 0, "new_bonds_angstrom": {"As98–H249": 1.51, "O110–Al122": 2.22, "Al114–Al210": 2.57, "O139–Al158": 2.2, "Al157–O191": 1.91, "Al180–H248": 1.58}, "broken_bonds_angstrom": {"Al123–O204": 2.51, "O139–Al155": 3.07, "Al184–O214": 2.84, "O191–Al210": 2.81}}], "r²SCAN": [{"eV_higher": 0.15, "net_spin_moment_mu_B": 0, "new_bonds_angstrom": {"As100–Al171": 2.42, "As103–Al114": 2.48, "Al180–H249": 1.57, "O191–H248": 1.01}, "broken_bonds_angstrom": {"As100–As103": 4.25, "Al171–O191": 4.04}}, {"eV_higher": 0.41, "net_spin_moment_mu_B": 0, "new_bonds_angstrom": {"As100–Al171": 2.42, "As103–Al114": 2.5, "Al180–H249": 1.56, "O247–H248": 1.03}, "broken_bonds_angstrom": {"As100–As103": 4.25, "Al171–O191": 3.91}}, {"eV_higher": 0.51, "net_spin_moment_mu_B": 0, "new_bonds_angstrom": {"Al157–H249": 1.67, "Al171–H249": 1.72, "Al180–H248": 1.78}}, {"eV_higher": 0.84, "net_spin_moment_mu_B": 0, "new_bonds_angstrom": {"Al114–H248": 1.62, "Al171–H248": 1.78, "Al180–H249": 1.56}}, {"eV_higher": 0.98, "net_spin_moment_mu_B": 0, "new_bonds_angstrom": {"Al114–H249": 1.59, "Al171–H248": 1.88, "Al180–H248": 1.6}}, {"eV_higher": 1.13, "net_spin_moment_mu_B": 0, "new_bonds_angstrom": {"As98–H249": 1.51, "Al114–Al210": 2.57, "Al157–O191": 1.9, "Al180–H248": 1.58}, "broken_bonds_angstrom": {"Al184–O214": 2.78, "O191–Al210": 2.82}}]}, "charge −1": {"r²SCAN": [{"eV_higher": 0.13, "net_spin_moment_mu_B": 1, "new_bonds_angstrom": {"As100–Al171": 2.42, "As103–Al114": 2.51, "As104–H248": 1.49, "Al180–H249": 1.56}, "broken_bonds_angstrom": {"As99–As104": 2.83, "As100–As103": 4.23, "Al171–O191": 3.9}}]}, "charge −2": {"r²SCAN": [{"eV_higher": 0.03, "net_spin_moment_mu_B": 0, "new_bonds_angstrom": {"As100–Al171": 2.41, "As103–Al114": 2.5, "As104–H248": 1.5, "Al180–H249": 1.56}, "broken_bonds_angstrom": {"As99–As104": 3.45, "As100–As103": 4.22, "Al171–O191": 3.85}}]}}, "run_times": ["r²SCAN relaxation in our DFT code, 57 runs (246 to 248 atoms): 140 to 1,549 s each on 16 vCPUs (AMD EPYC, Intel Xeon, Intel Xeon 6975P-C).", "search of the defect's forms with the learned potential PET-MAD, 6 runs (246 to 248 atoms): 146 to 944 s each on 16 vCPUs (AMD EPYC, Intel Xeon).", "r²SCAN single point with a search for lower states in our DFT code, 7 runs (246 to 248 atoms): 108 to 713 s each on 32 vCPUs (AMD EPYC, AMD EPYC 9755, Intel Xeon).", "r²SCAN rough single points on the proposed forms in our DFT code, 23 runs (246 to 248 atoms): 31 to 792 s each on 16 vCPUs (AMD EPYC, Intel Xeon).", "relaxations with a learned potential, and not DFT, 13 runs (246 to 248 atoms): 7 to 22 s each on one shared H100.", "HSE06 relaxation in our DFT code, 4 runs (246 to 248 atoms): 280 to 749 s each on 32 vCPUs (AMD EPYC, AMD EPYC 9755, Intel Xeon).", "HSE06 single point with a search for lower states in our DFT code (247 atoms): 54 s on one H200.", "HSE06 single point with a search for lower states in our DFT code, 3 runs (246 to 248 atoms): 1,334 to 2,653 s each on 60 vCPUs (Intel Xeon).", "r²SCAN relaxation in our DFT code, 21 runs (247 to 248 atoms): 9 to 51 s each on one H100.", "r²SCAN single point with a search for lower states in our DFT code, 7 runs (248 atoms): 14 to 22 s each on one H100.", "HSE06 relaxation in our DFT code, 8 runs (248 atoms): 23 to 54 s each on one H100.", "HSE06 single point with a search for lower states in our DFT code, 6 runs (248 atoms): 52 to 72 s each on one H100.", "HISS single point with a search for lower states in our DFT code, 2 runs (246 to 247 atoms): 81 to 82 s each on one H200.", "TASK single point with a search for lower states in our DFT code, 2 runs (246 to 247 atoms): 102 to 144 s each on 32 vCPUs (AMD EPYC).", "HISS single point with a search for lower states in our DFT code, 5 runs (248 atoms): 69 to 110 s each on one H100.", "TASK single point with a search for lower states in our DFT code, 5 runs (248 atoms): 15 to 20 s each on one H100.", "r²SCAN displacements of hydrogen in our DFT code (248 atoms): 982 s on 16 vCPUs (AMD EPYC)."]}